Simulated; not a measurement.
{"formula": "CsMo3O9", "space_group": "C2/m", "property": "refractive index and optical absorption", "method": {"name": "r²SCAN+U by independent particles, moved to HSE06's gap, without excitons, local fields, phonons or spin–orbit coupling", "program": "dft", "known_error": "We have no test on magnets, and in our tests on 54 other crystals with direct gaps over 1.2 eV, it missed the refractive index measured below the gap by 3% on average."}, "notes": ["In a magnet one shift for all transitions is crude, and those within an ion's own shell, which colour many such crystals, are missing.", "The onsets share the error of HSE06's gap. We have no test on such magnets, and in our tests on 44 magnetic insulators of 3d metals HSE06 missed the measured gap by 0.7 eV on average.", "Coordinates of k are in the reciprocal axes of the conventional cell.", "The remaining notes are on the crystal's structure and ground state.", "A real form can lie above another if it is made at high pressure or temperature. DFT can also misrank two forms, as r²SCAN puts rutile above anatase, and hcp Co above bcc.", "r²SCAN+U can choose the wrong magnetic order, or give one to a crystal that really has none."], "caution": "Some of these results are doubtful; see the notes after them.", "values": {"refractive_index_at_long_wavelengths": 2.54, "electronic_permittivity": 6.63, "refractive_index_at_589_nm": 2.18, "refractive_index_at_589_nm_by_polarisation": {"along b": 1.39, "at 22° from a": 2.25, "at 26° from c": 2.92}, "birefringence_at_long_wavelengths": 0.936, "birefringence_at_589_nm": 1.535, "abbe_number": null, "onset_of_direct_absorption_at_1_per_μm_eV": 1.18, "onset_above_band_gap_eV": 0.02, "onset_of_direct_absorption_at_10_per_μm_eV": 1.21, "direct_absorption_at_589_nm_per_μm": 9.9, "efficiency_of_an_ideal_solar_cell_0.5_μm_thick_by_direct_absorption_percent": 32.4}, "structure": {"cell": {"a": 16.443, "b": 7.68, "c": 6.435, "beta": 94.21}, "sites": [["Cs", "4i", 0.1987, 0, 0.8253], ["Mo", "4i", 0.3911, 0, 0.3525], ["Mo", "8j", 0.0531, 0.2394, 0.2702], ["O", "4g", 0, 0.2451, 0], ["O", "4i", 0.0322, 0, 0.2959], ["O", "4i", 0.2997, 0, 0.4605], ["O", "4i", 0.3669, 0, 0.0908], ["O", "4i", 0.4647, 0, 0.6915], ["O", "8j", 0.0731, 0.2643, 0.5913], ["O", "8j", 0.1519, 0.2315, 0.2195]], "relaxed_in": "r²SCAN+U (U = 2.7 eV on Mo)", "starting_structure": "a measured one from the Crystallography Open Database"}, "ground_state": {"method": "r²SCAN+U", "program": "dft", "energy_above_hull_meV_per_atom": 34, "magnetic_order": "antiferromagnetic"}, "notes_on_the_results": {"notes": ["Every transition is moved up by 0.28 eV, which makes the least direct gap 1.18 eV, as in HSE06. That is also its band gap, to within 0.02 eV.", "The transition across r²SCAN+U's least direct gap, at the zone-boundary point k = (0.5, 0.5, 0), is allowed: its Kane energy 2|p|²/m is 1.11 eV, as a mean over polarisations.", "Some polarisation reaches 1 per μm at 1.18 eV, and at 3.35 eV all of them do, a spread of 2.17 eV. The first polarisation lies along b and the last at 7° from a, 90° apart. In between, the strongest absorption falls back to 1.9 per μm, at 3.04 eV.", "Up to 8 eV, the mean ε₂, smoothed by 0.1 eV, has peaks of 8.9 at 1.3 eV, 2.8 at 2.4 eV and 6.4 at 5.1 eV.", "Light of 589 nm lies above the direct gap, so the index there is the real part of a complex one, which we haven't tested and which can change fast with the wavelength. The mean index doesn't rise from 656 nm to 486, where it is 2.13 and 1.88, so it has no Abbe number.", "The mean indices, the absorption, its onsets and the efficiency are from n and k averaged over the three principal polarisations, whose permittivities are the eigenvalues of the complex tensor. The electronic permittivity is the mean of those eigenvalues in the static limit, and so needn't be the mean index squared. At 589 nm the three polarisations have indices of 1.39, 2.25 and 2.92, and coefficients 4πk/λ of 22, 0.02 and 7.3 per μm. The onsets that are given for single polarisations are for linear ones, which needn't be these. Where the polarisations differ much, a real film or powder can be far from their mean, depending on its grains' size and orientation.", "Sunlight (AM1.5G) offers 41.7 mA/cm² above the band gap of 1.17 eV, of which a film 500 nm thick on a mirror, with no reflection at its front, absorbs 40.3. With only the radiative loss of a perfect absorber with that gap, a film's efficiency would be 32.4%.", "HSE06 can hold up moments and open a false gap in a compound of a 4d or 5d metal that is really a metal, as many ruthenates and molybdates are.", "The remaining notes are on the crystal's structure and ground state.", "The crystal lies 34 meV per atom above another structure of this formula, one from our own calculations in space group P2_1.", "Where a spin is spread over several atoms, as here, the gap in r²SCAN+U was mostly from a tenth to nearly all of HSE06's in our tests."]}, "run_times": {"this_property": ["HSE06 single point with band energies (26 atoms, 24 k-points, bands at 3 k-points, spin-polarised): 2.1 min on 16 vCPUs (AMD EPYC).", "PBEsol+U single point (26 atoms, 9 k-points, spin-polarised): 17 s on 4 vCPUs (AMD EPYC).", "HSE06 single point (26 atoms, 24 k-points, spin-polarised): 76 s on 16 vCPUs (AMD EPYC).", "r²SCAN+U single point with independent-particle optics (26 atoms, 96 k-points, 48-point k-mesh for the optics, 219 bands, k·p interpolation between the k-points, spin-polarised): 1.9 min on 16 vCPUs (AMD EPYC).", "r²SCAN+U single point with independent-particle optics (26 atoms, 96 k-points, 1 k-point for the optics, 65 empty bands, spin-polarised): 1.7 min on 16 vCPUs (AMD EPYC).", "Together these used 1.9 vCPU-hours."]}}